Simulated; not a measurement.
{"formula": "Ca2Au4ZnSn3", "space_group": "P-4m2", "property": "orbital make-up of the electronic states", "method": {"name": "r²SCAN, with Löwdin's projections of the states", "program": "our DFT code", "known_error": "In our tests on 61 crystals, our DFT code and VASP agreed within 0.05 eV on a centre and 1 point on a share nine times in ten, but another choice of orbitals often changes a share by 10 to 60% of itself, and typically moves a centre by 0.1 eV, or by 0.3 for an early metal's d and 0.7 for a metal's p."}, "notes": ["Our DFT code projects the states on free atoms' orbitals, made orthogonal by Löwdin's method, and our own script averages over energy, so counts and shares are approximate.", "A shell's centre is the mean energy of the middle 80% of its filled states, over all its element's atoms, and its marks are the means around their 10% and 90% points. Its count includes its share of the bonds, so a formally empty shell has one too.", "In our tests against measurement (in arXiv:1505.05245 and arXiv:2007.11150), r²SCAN put the d states of Zn and Cd 1.6 to 3.2 eV too high.", "Energies are from the Fermi level, and states are counted down to −12 eV, or −17 for Zn 3d, Sn 5s and Sn 5p. A shell may have gaps between its marks, so its centre is a mean and needn't be a level. Weight in a distant band can pull a mark far out, and the centre too.", "Densities of states are of both spins, and are converged to about 5%, except beside narrow peaks and in dips. Those at the Fermi level are averaged over about 0.1 eV, so beside a steep edge they take in its tail.", "The rest of the states lies in shells that aren't named, such as most elements' outer s, or in no orbital, as between the atoms. Most metals' empty p shells aren't projected on, so their neighbours' counts and shares take in part of that weight.", "The empty d shell of Ca is projected on for the shares, and not for the counts.", "The d shell of Ca is wide enough to take in part of the neighbours' states, so its weight at the Fermi level can be too high.", "These states are calculated without spin–orbit coupling, which would split Au 5d and Sn 5p."], "values": {"filled_shells": {"Au 5d": {"electrons_per_atom": 9.7, "centre_eV": -5.06, "lower_mark_eV": -6.2, "upper_mark_eV": -3.7}, "Zn 3d": {"electrons_per_atom": 10.0, "centre_eV": -7.5, "lower_mark_eV": -7.6, "upper_mark_eV": -6.8}, "Sn 5s": {"electrons_per_atom": 1.6, "centre_eV": -7.7, "lower_mark_eV": -9.7, "upper_mark_eV": -2.2}, "Sn 5p": {"electrons_per_atom": 3.4, "centre_eV": -3.11, "lower_mark_eV": -6.3, "upper_mark_eV": -0.5}}, "states_at_the_fermi_level_per_eV_per_atom": 0.39, "mean_states_per_eV_per_atom_in_ranges_from_the_fermi_level": {"−1.5 to 0 eV": 0.42, "−0.3 to 0 eV": 0.41, "0 to 0.3 eV": 0.36, "0 to 1.5 eV": 0.3}, "shares_at_the_fermi_level_percent": {"Sn 5p": 41, "Ca 3d": 21, "Au 5d": 10, "Sn 5s": 3, "the rest": 25}, "states_at_the_fermi_level_per_eV_per_atom_of_its_element": {"Ca 3d": 0.42, "Au 5d": 0.1, "Zn 3d": 0.007, "Sn 5s": 0.041, "Sn 5p": 0.54}}, "structure": {"cell": {"a": 4.494, "c": 11.403}, "sites": [["Ca", "2g", 0, 0.5, 0.2481], ["Au", "1a", 0, 0, 0], ["Au", "1b", 0.5, 0.5, 0], ["Au", "2g", 0, 0.5, 0.6305], ["Zn", "1c", 0.5, 0.5, 0.5], ["Sn", "1d", 0, 0, 0.5], ["Sn", "2g", 0, 0.5, 0.8622]], "relaxed_in": "r²SCAN", "starting_structure": "a calculated one from the Alexandria database"}, "ground_state": {"method": "r²SCAN", "program": "our DFT code", "energy_above_hull_meV_per_atom": 47, "magnetic_order": "none"}, "notes_on_the_results": {"notes": ["Within 1.5 eV of the Fermi level the density of states, per eV and atom and averaged over about 0.1 eV, is highest (0.45) at −0.45 eV. Within 1.5 eV of the Fermi level it is lowest (0.24) at the upper end of that range."]}, "run_times": {"this_property": ["Our DFT code, r²SCAN single point with density of states, 2 runs (10 atoms, 192 k-points, 1,350-point k-mesh for the density of states): 40 to 43 s each on 16 vCPUs (AMD EPYC).", "Of these, the runs added for the analysis of the shells (methods run: r²SCAN) used 11 vCPU-minutes.", "Of these, the runs added for the analysis of the Fermi level (methods run: r²SCAN) used 11 vCPU-minutes.", "A calculation may also rest on runs that weren't added for it."]}}